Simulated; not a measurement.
{"formula": "SiS2", "space_group": "P2_1/c", "property": "point defect", "of": {"defect": "F on S's site", "site": ["S", "4e", 0.4054, 0.1372, 0.5843]}, "method": {"name": "DD-RSH-CAM supercell at one k-point, with the atoms held where r²SCAN left them after a search in PBEsol, and corrected for its size", "program": "VASP 6.6.1, with our DFT code for the band gap and the permittivities, and pydefect 0.10.1 for the correction", "known_error": "Seventeen donors' levels were 0.19 eV from measured ones on average, but the six deeper than 0.1 eV were 0.4 off and the worst 1.7."}, "notes": ["Only the nearest neighbours are listed, so longer bonds may be left out.", "The remaining notes are on the crystal's structure and ground state.", "The gap in r²SCAN is typically 20 to 30% too narrow, by our tests."], "caution": "Some of these results are doubtful; see the notes after them.", "values": {"host_band_gap_eV": 4.68, "stable_charges": [1, 0, -1], "transition_levels": [{"charges": "+1/0", "above_valence_band_eV": 2.33, "below_conduction_band_eV": 2.36}, {"charges": "0/-1", "above_valence_band_eV": 3.39, "below_conduction_band_eV": 1.3}]}, "structure": {"cell": {"a": 7.39, "b": 7.52, "c": 15.081, "beta": 101.89}, "sites": [["Si", "4e", 0.0591, 0.1406, 0.3365], ["Si", "4e", 0.1966, 0.1294, 0.6645], ["Si", "4e", 0.3653, 0.1295, 0.0009], ["S", "4e", 0.0863, 0.611, 0.9036], ["S", "4e", 0.0894, 0.1276, 0.921], ["S", "4e", 0.2242, 0.6228, 0.2308], ["S", "4e", 0.2554, 0.1409, 0.2495], ["S", "4e", 0.4054, 0.1372, 0.5843], ["S", "4e", 0.4143, 0.6184, 0.5713]], "relaxed_in": "r²SCAN", "starting_structure": "a calculated one from the Materials Project"}, "ground_state": {"method": "r²SCAN", "program": "our DFT code", "energy_above_hull_meV_per_atom": 18, "magnetic_order": "none"}, "notes_on_the_results": {"notes": ["Charges from +1 to −1 were calculated, in a supercell of 72 atoms whose images lie 10.5 Å apart. There, at one mean-value k-point, away from Γ, VASP relaxed 13 defect structures with PBEsol, and then, with r²SCAN, the best at each charge that the defect held. A relaxation stops, often at its first step in the second functional, once it is predicted to gain under 4 meV more in the first or 8 meV in the second, and that gain is counted. One that runs out of steps may have up to 50 meV left. The size correction (after Kumagai and Oba) uses a static permittivity of 5.5 to 6.4 by axis. Of three sites it is on the one that is lowest at a charge of +1, by 0.09 and 0.11 eV in PBEsol. Its other charges were started only there, and on another site its levels may differ. Of the six sites that S has, only three were calculated.", "VASP then ran DD-RSH-CAM on three of the defect's structures and on the perfect cell, with the atoms held. Those are the states that were stable in r²SCAN or might become so, and the hybrid hasn't tested any other charge. The valence-band top is the perfect cell's highest level, moved by r²SCAN's step from its k-point to the true top, and the gap of 4.7 eV is DD-RSH-CAM's by our DFT code. DD-RSH-CAM's share of exact exchange falls from 100% at short range to 22% at long range, which is the inverse of the crystal's electronic permittivity, and is half way between at 0.4 Å.", "As the Fermi level rises through the gap, the defect's charge goes from +1 to 0, then −1. (+1/0) lies 2.33 eV above the valence-band top and 2.36 eV below the conduction-band bottom. (0/−1) lies 3.39 eV above the valence-band top and 1.30 eV below the conduction-band bottom.", "Counting from the valence-band top, the study from r²SCAN's energies, in HSE06's gap of 3.9 eV, has (+1/0) at 1.88 eV; (0/−1) at 2.76 eV. That puts (+1/0) 1.98 eV and (0/−1) 1.10 eV below HSE06's conduction-band bottom.", "At a charge of +1, it has 2 Si at 1.84 to 1.89 Å, where S had 2 Si at 2.15 Å, and lies 0.8 Å off the site. At a charge of 0, with one unpaired electron and 51% of the atoms' spin on one Si, it has 1 Si at 1.61 Å, where S had 2 Si at 2.15 Å (of which 1 Si is now 2.82 Å away), and lies 0.8 Å off the site. At a charge of −1, it has 1 Si at 1.67 Å, where S had 2 Si at 2.15 Å (of which 1 Si is now 2.81 Å away), and lies 1.1 Å off the site.", "At a charge of 0, DD-RSH-CAM leaves a force of 1.2 eV/Å, net of any in the perfect cell, on an atom, so that state might gain up to some tenths of an eV by relaxing.", "The remaining notes are on the crystal's structure and ground state.", "The crystal lies 18 meV per atom above another structure of this formula, one built by analogy with a form of GeS₂, in space group P2_1/c too, whose strongest bonds, judged by their lengths, form layers.", "Another structure of this formula, a measured one (COD 1010272) in space group Ibam, whose strongest bonds, judged by their lengths, form chains, lies 16 meV per atom below the crystal."]}, "run_times": {"this_property": ["Our DFT code, r²SCAN DFPT permittivity and Born charges with their ground state (36 atoms, 12 k-points, further k-points of its own for the field's response): 52 s on 16 vCPUs (AMD EPYC).", "Our DFT code, RPA@r²SCAN dielectric matrix at one q-point with its ground state (36 atoms, 2 k-points, 3,421 empty bands, 100 eV screening cutoff): 7.5 min on 16 vCPUs (Intel Xeon).", "Our DFT code, DD-RSH-CAM single point (36 atoms, 9 k-points): 88 s on 32 vCPUs (AMD EPYC).", "Our DFT code, DD-RSH-CAM's screened stand-in single point with band energies (36 atoms, 9 k-points, bands at 1 k-point): 2.0 min on 32 vCPUs (AMD EPYC).", "Our DFT code, r²SCAN single point (36 atoms, 12 k-points): 10 s on 4 vCPUs (AMD EPYC).", "Our DFT code, HSE06 single point with band energies (36 atoms, 9 k-points, bands at 1 k-point): 1.7 min on 32 vCPUs (AMD EPYC).", "Our DFT code, r²SCAN single point with band energies (36 atoms, 24 k-points, bands at 4 k-points): 14 s on 16 vCPUs (AMD EPYC).", "Our DFT code, r²SCAN DFPT Γ-point phonons, permittivity and Born charges with their ground state (36 atoms, 12 k-points, further k-points of its own for the field's response): 2.0 min on 16 vCPUs (AMD EPYC).", "pydefect, finite-size charge corrections, 14 runs: 2 to 3 s each on 4 vCPUs (AMD EPYC), summing to 38 s.", "Its runs, timed or not, include those on the perfect crystal, and the semilocal search for the defect's structures."]}}